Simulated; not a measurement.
{"formula": "Rb2LiPbBr5", "space_group": "Cmc2_1", "property": "electric field gradients and quadrupole couplings", "method": {"name": "r²SCAN+rVV10", "program": "dft", "known_error": "In our tests on 74 crystals, 83 quadrupole couplings of various elements lay typically 10% from the measured ones, and within 25% four times in five, though small ones can be far off."}, "notes": ["The gradients are for atoms at rest. Vzz is the tensor's principal value of largest size. A coupling is the size of eQVzz/h, for the isotope's tabulated quadrupole moment Q (Stone, IAEA, INDC(NDS)-0833, 2021). A site's number counts its element's sites in the structure's order.", "Spin–orbit coupling is left out, which can move the gradients at and beside Pb. In our tests it moved some heavy elements' by next to nothing, and Bi's in Bi₂Se₃ by over half.", "We haven't compared a gradient at Pb with measurement, so the known error doesn't cover it.", "The remaining notes are on the crystal's structure and ground state.", "Without spin–orbit coupling, the gap in r²SCAN+rVV10 of a halide of Tl or Pb is typically about 10% too narrow.", "With spin–orbit coupling a gap in r²SCAN+rVV10 is usually too narrow, so it needn't be nearer the real one than the gap without."], "caution": "Some of these results are doubtful; see the notes after them.", "values": {"sites": {"Rb1": {"Vzz_1e21_V_per_m2": -2.51, "asymmetry": 0.96, "isotope": "87Rb", "quadrupole_coupling_size_MHz": 8.09, "highest_NQR_line_MHz": 4.62}, "Rb2": {"Vzz_1e21_V_per_m2": 2.32, "asymmetry": 0.31, "isotope": "87Rb", "quadrupole_coupling_size_MHz": 7.48, "highest_NQR_line_MHz": 3.8}, "Li": {"Vzz_1e21_V_per_m2": 0.112, "asymmetry": 0.28, "isotope": "7Li", "quadrupole_coupling_size_MHz": 0.108, "highest_NQR_line_MHz": 0.055}, "Pb": {"Vzz_1e21_V_per_m2": -13.0, "asymmetry": 0.49}, "Br1": {"Vzz_1e21_V_per_m2": -7.67, "asymmetry": 0.55, "Vzz_axis": "along c", "isotope": "79Br", "quadrupole_coupling_size_MHz": 57.2, "highest_NQR_line_MHz": 30.0}, "Br2": {"Vzz_1e21_V_per_m2": -12.9, "asymmetry": 0.42, "Vzz_axis": "at 90° to its shortest bond (to Pb)", "isotope": "79Br", "quadrupole_coupling_size_MHz": 96.6, "highest_NQR_line_MHz": 49.7}, "Br3": {"Vzz_1e21_V_per_m2": -7.35, "asymmetry": 0.32, "Vzz_axis": "towards a neighbouring Li", "isotope": "79Br", "quadrupole_coupling_size_MHz": 54.9, "highest_NQR_line_MHz": 27.9}, "Br4": {"Vzz_1e21_V_per_m2": 12.5, "asymmetry": 0.2, "Vzz_axis": "along b (towards a neighbouring Pb)", "isotope": "79Br", "quadrupole_coupling_size_MHz": 93.4, "highest_NQR_line_MHz": 47.0}, "Br5": {"Vzz_1e21_V_per_m2": 2.45, "asymmetry": 0.56, "Vzz_axis": "at 16° to its shortest bond (to Li)", "isotope": "79Br", "quadrupole_coupling_size_MHz": 18.3, "highest_NQR_line_MHz": 9.6}}}, "structure": {"cell": {"a": 4.516, "b": 19.106, "c": 13.858}, "sites": [["Rb", "4a", 0, 0.1072, 0], ["Rb", "4a", 0, 0.1274, 0.3585], ["Li", "4a", 0, 0.4539, 0.2578], ["Pb", "4a", 0, 0.1984, 0.662], ["Br", "4a", 0, 0.037, 0.6728], ["Br", "4a", 0, 0.2905, 0.0157], ["Br", "4a", 0, 0.3157, 0.3126], ["Br", "4a", 0, 0.3507, 0.6775], ["Br", "4a", 0, 0.4931, 0.9176]], "relaxed_in": "r²SCAN+rVV10", "starting_structure": "a calculated one from the Alexandria database"}, "ground_state": {"method": "r²SCAN+rVV10", "program": "dft", "energy_above_hull_meV_per_atom": 8, "magnetic_order": "none"}, "notes_on_the_results": {"notes": ["By Löwdin's projections, Br1's p orbital along the axis of Vzz holds 1.93 electrons, and the two across it 1.85 each on average; Br2's p orbital along the axis of Vzz holds 1.94 electrons, and the two across it 1.79 each on average; Br4's p orbital along the axis of Vzz holds 1.76 electrons, and the two across it 1.93 each on average. These counts move charge from anions to cations, so they compare only between sites with like neighbours, and to about 0.03 electron. In our tests an imbalance of under 0.2 electron followed the gradient poorly.", "Where the asymmetry is near 1, Vzz's sign and axis say little.", "The remaining notes are on the crystal's structure and ground state.", "The crystal's relaxation moved far from the starting structure."]}, "run_times": {"this_property": ["r²SCAN+rVV10 single point with electric field gradients (18 atoms, 80 k-points): 37 s on 16 vCPUs (Intel Xeon).", "r²SCAN+rVV10 single point (18 atoms, 80 k-points): 56 s on 16 vCPUs (Intel Xeon).", "Together these used 25 vCPU-minutes."]}}